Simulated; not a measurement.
{"formula": "La6Si2C", "space_group": "P2_1/c", "property": "magnetic ground state among collinear orders", "method": {"name": "r²SCAN", "program": "dft", "known_error": "On metals with no moment on V to Ni or in an f shell in our tests, it told rightly whether a magnet has a net moment or is an antiferromagnet in 4 of 7, gave moments to 7 of 18 that have no magnetic order, and made weak magnets' moments several times too large. Its competing phases and elements may have used any of our builds. Put on one zero, their energies agreed within 0.13 meV per atom in nine of ten, but about one magnetic run in fifty ended in another state."}, "notes": ["The moments are spins alone, and a site's is that within a sphere whose radius is about 0.4 of its atom's shortest bond.", "A label such as La1 counts that element's sites, in the structure's order.", "The polarisation is averaged over about 0.1 eV.", "r²SCAN can give a metal moments that are too large, or that the real one lacks, and can choose the wrong order."], "caution": "Some of these results are doubtful; see the notes after them.", "structure": {"cell": {"a": 6.676, "b": 8.016, "c": 11.963, "beta": 121.92}, "sites": [["La", "4e", 0.1219, 0.0293, 0.2435], ["La", "4e", 0.2014, 0.6941, 0.0555], ["La", "4e", 0.3798, 0.1599, 0.0537], ["Si", "4e", 0.318, 0.1161, 0.7481], ["C", "2a", 0, 0, 0]], "relaxed_in": "r²SCAN", "starting_structure": "a calculated one from the Alexandria database"}, "values": {"magnetic_order": "ferromagnetic", "kind_of_order_is_decided_in_this_method": false, "net_moment_μB_per_formula_unit": 3.66, "magnetisation_T": 0.16, "site_moments_μB": {"La1": 0.14, "La2": 0.18, "La3": 0.13, "C": -0.06}, "spin_polarisation_at_fermi_level_percent": 17, "list_of_orders": [{"order": "parallel spins", "energy_meV_per_magnetic_atom": 0}, {"order": "no moments", "energy_meV_per_magnetic_atom": 38}]}, "ground_state": {"method": "r²SCAN", "program": "dft", "energy_above_hull_meV_per_atom": 8}, "notes_on_the_results": {"notes": ["By their coarse meshes of k-points, the list's energies can be several meV off.", "The magnetic order is undecided, since a rougher run with opposed spins, which are slight within the atomic spheres, ended near or below parallel spins and wasn't followed up. The values are for the lowest of the other states.", "No state is clearly lower than this one, of those found from 14 collinear starts. The list's distances and energies, per La, are from rougher runs with fewer k-points, on the structure relaxed from parallel spins. With the two compared states relaxed and with the full k-points, the best other state lies 11.5 meV per La higher. Most of the moment lies outside the spheres of the atoms that count as magnetic, so these energies aren't couplings between those atoms' spins. One rougher run, whose opposed spins are slight within the atomic spheres, ended 2.4 meV per La above parallel spins, and isn't counted among the other states. So parallel spins may lead by less or not at all.", "It isn't a half-metal: the minority spin has a gap of 0.09 eV, but the Fermi level lies 0.18 eV above it."]}}